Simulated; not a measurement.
{"formula": "C2H6BaN8O4", "space_group": "C2/c", "property": "Seebeck coefficient against doping and temperature", "of": {"carriers": "electrons"}, "method": {"name": "Boltzmann equation at a constant relaxation time, on HSE06's bands with spin–orbit coupling, as our own script fitted them to its levels and r²SCAN's", "program": "The DFT code and BoltzTraP2 26.3.1", "known_error": "In our only tests with gaps over 1 eV in r²SCAN, on three oxides and TiCoSb, whose gaps reach 2.2 eV, it fell short of all 14 measured coefficients, typically by a third. Our checks add no k-points between the lines that a note describes, so a value can occasionally be off by several times what they show, above all where many bands cross near an edge, as in a supercell."}, "notes": ["Each mass is that of one parabolic band with as many electrons and the same conductivity or Seebeck coefficient.", "The values without an axis are for grains of all orientations side by side. In so low a symmetry the axes are the conductivity's principal ones, which are found anew at each doping and temperature.", "While one sign of carrier conducts, the coefficient depends on how the relaxation time changes with energy, and not on its length. The second set of values has scattering in proportion to the density of states, which in doped crystals missed measurements by more, nearly always falling short, and sometimes had the wrong sign.", "The highest power factor is sought among the dopings of 10¹⁷ to 10²¹ per cm³ that give the coefficient the carriers' own sign, and leave the Fermi level within 0.5 eV of the gap.", "Doping only moves the Fermi level in the static crystal's bands, which is crude at 10²¹ per cm³. Phonon drag and polarons are left out, and whether the crystal can be so doped or so heated isn't calculated.", "The remaining notes are on the crystal's structure and ground state.", "The gap in r²SCAN+rVV10 is typically 20 to 30% too narrow, by our tests."], "structure": {"cell": {"a": 15.451, "b": 6.156, "c": 9.143, "beta": 107.06}, "sites": [["Ba", "4e", 0, 0.1416, 0.25], ["C", "8f", 0.1931, 0.4619, 0.8533], ["O", "8f", 0.0101, 0.2451, 0.5673], ["O", "8f", 0.1077, 0.4836, 0.8116], ["N", "8f", 0.1644, 0.0228, 0.0072], ["N", "8f", 0.1678, 0.0971, 0.1413], ["N", "8f", 0.2461, 0.387, 0.7707], ["N", "8f", 0.25, 0.4878, 0.4921], ["H", "8f", 0.044, 0.3188, 0.9234], ["H", "8f", 0.0578, 0.3279, 0.6411], ["H", "8f", 0.2377, 0.4333, 0.5944]], "relaxed_in": "r²SCAN+rVV10", "starting_structure": "a measured one from the Crystallography Open Database"}, "values": {"net_doping_per_cm3": [1e+18, 1e+19, 1e+20, 1e+21], "seebeck_coefficient_microvolt_per_K": {"300 K": [-709, -511, -313, -116], "600 K": [-754, -555, -356, -154], "900 K": [-774, -576, -377, -174]}, "seebeck_coefficient_with_scattering_by_density_of_states_microvolt_per_K": {"300 K": [-696, -497, -300, -117], "600 K": [-752, -554, -356, -156], "900 K": [-775, -576, -377, -175]}, "seebeck_coefficient_by_axis_microvolt_per_K": {"best conducting": {"300 K": [-715, -517, -319, -124], "600 K": [-758, -560, -361, -157], "900 K": [-775, -576, -377, -173]}, "second": {"300 K": [-677, -479, -280, -108], "600 K": [-723, -525, -326, -160], "900 K": [-791, -593, -394, -197]}, "third": {"300 K": [-721, -522, -322, -80], "600 K": [-758, -560, -361, -125], "900 K": [-754, -556, -357, -159]}}, "conductivity_over_relaxation_time_1e18_per_ohm_m_s": {"300 K": [0.0062, 0.062, 0.62, 5.9], "600 K": [0.0054, 0.054, 0.54, 5.0], "900 K": [0.0046, 0.046, 0.45, 4.2]}, "conductivity_over_relaxation_time_by_axis_1e18_per_ohm_m_s": {"best conducting": {"300 K": [0.013, 0.13, 1.3, 13], "600 K": [0.012, 0.12, 1.2, 11], "900 K": [0.01, 0.1, 1.0, 9.5]}, "second": {"300 K": [0.0032, 0.032, 0.31, 2.4], "600 K": [0.0021, 0.021, 0.21, 1.9], "900 K": [0.0019, 0.019, 0.18, 1.7]}, "third": {"300 K": [0.0023, 0.023, 0.24, 2.4], "600 K": [0.0021, 0.021, 0.21, 1.7], "900 K": [0.0016, 0.016, 0.16, 1.3]}}, "fermi_level_above_the_conduction_band_bottom_eV": {"300 K": [-0.16, -0.1, -0.04, 0.05], "600 K": [-0.36, -0.24, -0.12, 0.02], "900 K": [-0.57, -0.39, -0.21, -0.01]}, "conductivity_mass_in_electron_masses": {"300 K": [4.5, 4.5, 4.5, 4.8], "600 K": [5.2, 5.2, 5.2, 5.6], "900 K": [6.2, 6.2, 6.2, 6.7]}, "seebeck_mass_in_electron_masses": {"300 K": [5.3, 5.3, 5.2, 4.3], "600 K": [3.8, 3.7, 3.7, 3.2], "900 K": [2.9, 2.9, 2.9, 2.6]}, "highest_power_factor_over_relaxation_time_1e10_W_per_m_K2_s": {"300 K": 9.4, "600 K": 12, "900 K": 13}, "doping_at_that_power_factor_per_cm3": {"300 K": 5e+20, "600 K": 7e+20, "900 K": 8e+20}, "seebeck_coefficient_at_that_power_factor_microvolt_per_K": {"300 K": -175, "600 K": -192, "900 K": -195}, "gap_of_these_bands_eV": 5.16}, "ground_state": {"method": "r²SCAN+rVV10", "program": "dft", "energy_above_hull_meV_per_atom": 204, "magnetic_order": "none"}, "notes_on_the_results": {"notes": ["The bands are r²SCAN's, corrected by a fit to HSE06's own levels at 36 k-points. Near the edges the fit misses a point that is left out of it by about 3 meV, on average.", "The bands have a gap of 5.16 eV, against a gap of 4.09 eV in r²SCAN with spin–orbit coupling.", "Within 0.3 eV of their bottom, the conduction bands have minima at the zone-boundary point k = (1, 0, 0) (one valley) and at a point near k = (0.01, 0.4, 0) (2 valleys, 0.18 eV higher). Here k is in the reciprocal axes of the conventional cell. Valleys with a barrier of under 15 meV between them count as one. Where two bands cross, the interpolation can make the crossing look like a valley.", "The sums count the calculated bands' states within 1.2 eV of the band edges, with BoltzTraP2's limit on the Fermi function's argument (fd._FD_XMAX) set to 60. For the second set, our script finds the mean squared velocity at each energy in bins of 0.005 meV, on up to eight randomly shifted k-meshes.", "BoltzTraP2 interpolated the bands from 732 k-points that symmetry leaves distinct, and misses further points near the edges by about 1 meV. The crystal's lattice planes lie up to 8.7 Å apart, so each k-point near a band edge was put on a line of 16 across the zone, at right angles to those planes. As a check, the sums were repeated with lines of half as many, and with a Fourier series that is smoother from one line to the next, each time with other random shifts. That changes the given tables of Seebeck coefficients and conductivities by 4% or less, with a coefficient's size taken as at least 86 μV/K and at most 500."]}, "run_times": {"this_property": ["r²SCAN single point, 2 runs (42 atoms): 9 s (30 k-points) and 13 s (96 k-points) on 16 vCPUs (AMD EPYC).", "r²SCAN single point with band energies, 2 runs (42 atoms, 30 k-points): 9 s (bands at 10 k-points) and 17 s (bands at 58 k-points) on 16 vCPUs (AMD EPYC).", "r²SCAN+SOC single point with band energies, 5 runs (42 atoms, 30 k-points): from 20 s (bands at 6 k-points) to 75 s (bands at 49 k-points) on 16 vCPUs (Intel Xeon), summing to 4.0 min.", "Gaussian-process model of a hybrid's correction to the bands, 3 runs: 1 to 2 s each on 4 vCPUs (AMD EPYC), summing to 4 s.", "HSE06+SOC single point with band energies, 4 runs (42 atoms, 15 k-points, light settings): from 1.7 min (bands at 6 k-points) to 2.8 min (bands at 9 k-points) on 32 vCPUs (Intel Xeon), summing to 8.8 min.", "r²SCAN+SOC single point with band energies, 7 runs (42 atoms, 30 k-points): from 2.2 min to 4.1 min (both of those: bands at 88 k-points) on 16 vCPUs (Intel Xeon), summing to 23 min.", "BoltzTraP2, band interpolation and Boltzmann transport, 3 runs (42 atoms, 10 bands): from 10 s (372 irreducible k-points) to 14 s (732 irreducible k-points) on 4 vCPUs (AMD EPYC), summing to 35 s.", "BoltzTraP2, band interpolation and search for valleys (42 atoms, 10 bands, 123 irreducible k-points): 2 s on 4 vCPUs (AMD EPYC).", "Together these used 12 vCPU-hours."]}}